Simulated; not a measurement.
{"formula": "SeO2", "space_group": "P2_12_12_1", "property": "second-order optical susceptibility", "method": {"name": "r²SCAN perturbation theory to third order, for the electrons at low frequency with the ions held, on the structure from r²SCAN+rVV10", "program": "The DFT code, with our own scripts for the figures over directions", "known_error": "In our tests on 17 crystals with gaps over 1.5 eV in r²SCAN, a main entry was typically 15% from the one measured with infrared light and at worst 3 times it, in NaNO₂, and small entries were far rougher."}, "notes": ["The response has local fields but no excitons, and keeps r²SCAN's own gap, which is about 3.8 eV on its k-mesh, though a mesh can miss the band edges.", "d is half of χ⁽²⁾, in Voigt's notation with x, y and z along a, b and c. Symmetry, and Kleinman's at low frequency, gives the entries that aren't listed, and all change sign in the inverted crystal.", "A powder's d is Kurtz and Perry's root mean square over orientations, which ignores phase matching. The largest d is a size, without its sign.", "Miller's ratio is the powder's d over the cube of the mean linear susceptibility.", "The remaining notes are on the crystal's structure and ground state.", "The gap in r²SCAN+rVV10 is typically 20 to 30% too narrow, by our tests."], "caution": "The crystal's structure or ground state is in some doubt; see the notes after the results.", "structure": {"cell": {"a": 4.285, "b": 4.993, "c": 8.026}, "sites": [["Se", "4a", 0.1718, 0.0676, 0.4024], ["O", "4a", 0.1959, 0.1971, 0.2174], ["O", "4a", 0.2203, 0.6386, 0.0334]], "relaxed_in": "r²SCAN+rVV10", "starting_structure": "a calculated one from the Alexandria database"}, "values": {"powder_d_pm_per_V": 4.44, "largest_d_with_pump_and_harmonic_polarised_alike_pm_per_V": 6.07, "light_polarised_for_that_d": "at θ = 55° from z and φ = 45° from x", "d_pm_per_V": {"d14": -5.26}, "refractive_indices_for_light_polarised": {"along a": 2.073, "along b": 1.824, "along c": 2.113}, "miller_ratio_pm_per_V": 0.16}, "measured": ["Measured on SeO2 (P42/mbc): refractive index 1.76 (at 589 nm, in the basal plane).", "Measured on SeO2 (P42/mbc): refractive index 1.76 (at 589 nm)."], "ground_state": {"method": "r²SCAN+rVV10", "program": "dft", "energy_above_hull_meV_per_atom": 20, "magnetic_order": "none"}, "notes_on_the_results": {"notes": ["The remaining notes are on the crystal's structure and ground state.", "The crystal lies 20 meV per atom above another structure of this formula, a measured one (COD 9008418) in space group P4_2/mbc."]}, "run_times": {"this_property": ["r²SCAN DFPT Raman tensors and χ⁽²⁾ with their ground state (12 atoms, 32 k-points, 168-point k-mesh for the density and further k-points of its own for the field's response): 49 s on 16 vCPUs (AMD EPYC)."]}}